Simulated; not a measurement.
{"formula": "LaPt2GaAl", "space_group": "I-4m2", "property": "electric field gradients and quadrupole couplings", "method": {"name": "r²SCAN", "program": "dft", "known_error": "These runs use's own PAW data, which differ from the ground state's."}, "notes": ["The gradients are for atoms at rest. Vzz is the tensor's principal value of largest size. A coupling is the size of eQVzz/h, for the isotope's tabulated quadrupole moment Q (Stone, IAEA, INDC(NDS)-0833, 2021).", "Spin–orbit coupling is left out, which can move the gradients at and beside Pt. In our tests it moved some heavy elements' by next to nothing, and Bi's in Bi₂Se₃ by over half.", "We haven't compared a gradient at Pt with measurement, so the known error doesn't cover it."], "caution": "Some of these results are doubtful; see the notes after them.", "structure": {"cell": {"a": 4.228, "c": 11.051}, "sites": [["La", "2a", 0, 0, 0], ["Pt", "4e", 0, 0, 0.3766], ["Ga", "2c", 0, 0.5, 0.25], ["Al", "2d", 0, 0.5, 0.75]], "relaxed_in": "r²SCAN", "starting_structure": "a calculated one from the Alexandria database"}, "values": {"sites": {"La": {"Vzz_1e21_V_per_m2": 12.0, "asymmetry": 0.0, "isotope": "139La", "quadrupole_coupling_size_MHz": 59.5, "highest_NQR_line_MHz": 12.8}, "Pt": {"Vzz_1e21_V_per_m2": -9.22, "asymmetry": 0.19, "Vzz_axis": "along c (towards a neighbouring Pt)"}, "Ga": {"Vzz_1e21_V_per_m2": -1.39, "asymmetry": 0.0, "isotope": "69Ga", "quadrupole_coupling_size_MHz": 5.73, "highest_NQR_line_MHz": 2.87}, "Al": {"Vzz_1e21_V_per_m2": -0.98, "asymmetry": 0.0, "isotope": "27Al", "quadrupole_coupling_size_MHz": 3.48, "highest_NQR_line_MHz": 1.04}}}, "ground_state": {"method": "r²SCAN", "program": "dft", "energy_above_hull_meV_per_atom": 19, "magnetic_order": "none"}, "notes_on_the_results": {"notes": ["By Löwdin's projections in the DFT code, Pt's d orbitals hold 9.02 electrons, and dxy + dx²−y² − (dxz + dyz)/2 − dz² is −0.01, with z along the axis of Vzz. These counts move charge from anions to cations, so they compare only between sites with like neighbours, and to about 0.03 electron. A positive imbalance makes Vzz more positive, but uneven p orbitals, which aren't counted, often outweigh it.", "The gradient at Pt is what is left of large parts that cancel.", "At La, Ga and Al, a coarser mesh of k-points may change the gradient by up to a quarter, or by 0.04 × 10²¹ V/m² where it is small.", "The remaining notes are on the crystal's structure and ground state.", "Another structure of this formula, one built by analogy with a form of LaPt₂AlSi, in space group P4/nmm, lies 11 meV per atom below the crystal."]}, "run_times": {"this_property": ["r²SCAN single point with electric field gradients (5 atoms, 4,000 k-points): 38 s on 4 vCPUs (Intel Xeon).", "r²SCAN single point with electric field gradients on a coarser k-mesh as a check (5 atoms, 1,944 k-points): 29 s on 4 vCPUs (Intel Xeon).", "r²SCAN single point (5 atoms, 864 k-points): 23 s on 4 vCPUs (Intel Xeon).", "Together these used 6.0 vCPU-minutes."]}}